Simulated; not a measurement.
{"formula": "V2CSe2", "space_group": "R-3m", "property": "one free layer's structure and bands, and the energy to peel it off the crystal", "method": {"name": "r²SCAN+rVV10", "program": "dft", "known_error": "Layers with moments or a Hubbard U are all but untested against measurement, and in our tests of r²SCAN+rVV10 on others its exfoliation energies lay within the wide scatter of measurements for three crystals and 35% under the one measurement for a fourth, and of gapless layers only graphene has been compared, whose work function it put 0.3 eV too low."}, "notes": ["The layer's values leave out spin–orbit coupling.", "The free layer keeps the order of spins that it has within the crystal, and no other was tried.", "r²SCAN can give a metal moments that the real one lacks, so the layer's may be false, and so may the bands that it has with them.", "The shortest contact between the crystal's layers is Se–Se.", "The layer was relaxed with about 14 Å of vacuum between its images, keeping its symmetry, and wasn't tested for distortions or unstable vibrations. Its cell is converged to about 0.3% by its stress, with any steps made between relaxations in fixed cells.", "The space group and the ground state are the bulk crystal's, as are the sizes of the errors in the later notes, though their warnings about the method hold for the layer too."], "caution": "Some of these results are doubtful; see the notes after them.", "values": {"exfoliation_energy_meV_per_Å2": 23.1, "exfoliation_energy_meV_per_atom": 39, "exfoliation_energy_from_a_better_stacking_meV_per_Å2": 25.7, "layer_band_gap_eV": 0.0, "layer_states_at_fermi_level_per_eV_per_atom": 0.2, "layer_band_overlap_eV": 0.33, "layer_work_function_eV": 5.14, "layer_magnetic_order": "antiferromagnetic", "layer_thickness_between_outermost_nuclei_Å": 5.53, "layer_strain_when_freed_percent": 0.0, "layer_spacing_in_the_crystal_Å": 8.98, "shortest_contact_between_layers_Å": 3.88}, "structure": {"free_layer": {"layer_group_in_its_standard_setting": "p-3m1", "cell": {"a": 3.115, "b": 5.411, "gamma": 90.0}, "columns": ["element", "x", "y", "height_Å", "moment_within_its_sphere_μB"], "atoms": [["V", 0.0, 0.3328, -1.053, 0.2], ["V", 0.5, 0.8328, -1.053, -0.2], ["V", 0.0, 0.6672, 1.053, -0.2], ["V", 0.5, 0.1672, 1.053, 0.2], ["C", 0.0, 0.0, 0.0, 0.0], ["C", 0.5, 0.5, 0.0, 0.0], ["Se", 0.0, 0.6665, -2.766, 0.0], ["Se", 0.5, 0.1665, -2.766, 0.0], ["Se", 0.0, 0.3335, 2.766, 0.0], ["Se", 0.5, 0.8335, 2.766, 0.0]], "relaxed_in": "r²SCAN+rVV10"}, "bulk_crystal": {"cell": {"a": 3.12, "c": 26.925}, "sites": [["V", "6c", 0, 0, 0.3724], ["C", "3a", 0, 0, 0], ["Se", "6c", 0, 0, 0.2306]], "relaxed_in": "r²SCAN+rVV10", "starting_structure": "a guess, made by putting other elements into a structure that a learned potential had relaxed, and scaling its cell"}}, "ground_state": {"method": "r²SCAN+rVV10", "program": "dft", "energy_above_hull_meV_per_atom": 108, "magnetic_order": "antiferromagnetic", "kind_of_order_is_decided_in_this_method": false}, "notes_on_the_results": {"notes": ["By an estimate from runs of rigid layers, the crystal would gain 2.6 meV/Å² by sliding its layers to another stacking.", "The layer's bands overlap only slightly, and the method makes gaps too narrow, so the real layer may have one.", "The cell given is the layer's magnetic one, with 2 times the area of its chemical cell.", "The remaining notes are on the crystal's structure and ground state.", "The magnetic order is undecided, since the lowest states are too close to rank with confidence. DFT often gives a metal weak moments that the real one lacks, so this one's may not be real."]}, "run_times": {"this_property": ["r²SCAN+rVV10 single point, 7 runs (10 atoms, spin-polarised): from 12 s (180 k-points, cell with vacuum) to 65 s (1,440 k-points) on 16 vCPUs (AMD EPYC), summing to 5.7 min.", "r²SCAN+rVV10 relaxation in a fixed cell, 4 runs (10 atoms, 180 k-points, spin-polarised, cell with vacuum): from 17 s (2 steps) to 21 s (3 steps) on 16 vCPUs (AMD EPYC), summing to 77 s.", "r²SCAN+rVV10 single point with band energies, 3 runs (10 atoms, 180 k-points, spin-polarised, cell with vacuum): from 12 s (bands at 45 k-points) to 20 s (bands at 194 k-points) on 16 vCPUs (AMD EPYC), summing to 49 s.", "Together these used 2.1 vCPU-hours."]}}